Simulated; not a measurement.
{"material": "amorphous Zr₅₈Al₄₂ oxide", "nominal_atomic_percent": {"Al": 15.05, "O": 64.16, "Zr": 20.79}, "how_its_cells_were_made": "The learned potential PET-MAD-S 1.6 cooled 6 melts of about 101 atoms (starting temperature 3300 to 4100 K) at 73 to 91 K/ps, with its pressure corrected to DFT's, to 45% of their starting temperature, and then to 300 K in a few ps. VASP, in r²SCAN+rVV10 without spin, then relaxed each glass's atoms and volume at 0 K. Springs kept the hot anions from pairing. So fast a quench leaves more disorder than a real glass has, and the composition may really crystallise or unmix.", "cell": "Number 1 of 6. One cell's values scatter about the glass's.", "atoms_in_the_cell": {"Al": 16, "O": 66, "Zr": 21}, "structure": {"method": "A learned potential's quench, last relaxed in r²SCAN+rVV10 by our DFT code.", "cubic_cell_side_angstrom": 10.689, "positions_angstrom": {"Al": [[1.19, 8.18, 8.12], [10.16, 3.44, 2.73], [2.46, 2.2, 2.11], [9.54, 6.79, 6.67], [5.23, 0.83, 0.81], [0.7, 1.52, 7.15], [7.25, 1.92, 10.09], [2.23, 7.52, 10.47], [3.06, 1.77, 9.56], [8.42, 5.9, 1.42], [5.15, 6.72, 0.92], [3.24, 4.53, 0.22], [5.99, 6.67, 7.16], [2.27, 0.65, 4.34], [2.25, 4.78, 3.11], [2.08, 5.92, 5.88]], "O": [[4.26, 10.43, 7.56], [7.15, 7.95, 3.24], [7.82, 6.91, 7.41], [1.85, 9.14, 6.64], [8.73, 8.82, 9.99], [6.08, 1.94, 5.33], [2.49, 8.78, 9.18], [4.16, 0.5, 10.13], [5.97, 6.13, 8.94], [9.63, 5.08, 2.54], [9.17, 7.88, 5.17], [3.31, 9.86, 4.15], [3.57, 1.8, 4.74], [10.24, 8.32, 7.37], [4.5, 6.84, 2.6], [4.95, 5.04, 0.34], [9.77, 2.18, 1.53], [2.12, 2.14, 0.4], [6.99, 5.04, 2.18], [6.82, 2.22, 2.92], [7.13, 0.61, 0.69], [6.86, 0.79, 8.78], [1.11, 0.76, 5.6], [7.6, 9.97, 6.93], [9.08, 9.99, 1.78], [1.52, 6.33, 2.9], [0.28, 6.07, 5.43], [8.59, 5.61, 10.37], [0.75, 8.61, 3.94], [8.99, 1.78, 9.46], [5.39, 4.98, 6.8], [2.6, 4.31, 6.96], [2.9, 4.77, 4.68], [3.35, 4.02, 1.93], [4.01, 7.67, 0.05], [2.15, 5.7, 10.3], [5.51, 10.08, 5.37], [0.49, 7.65, 9.81], [7.8, 5.44, 4.78], [3.45, 3.54, 9.48], [0.08, 3.72, 9.79], [4.27, 1.71, 2.17], [1.65, 0.82, 2.76], [6.3, 8.93, 10.02], [10.12, 0.29, 7.34], [9.18, 10.48, 4.6], [1.66, 1.46, 8.62], [0.11, 3.15, 7.31], [1.73, 8.43, 1.3], [8.07, 3.24, 6.71], [9.23, 2.66, 4.01], [5.72, 2.54, 0.23], [5.23, 10.03, 1.84], [6.89, 7.14, 0.86], [4.74, 7.91, 7.64], [4.84, 2.53, 7.59], [10.02, 5.53, 7.89], [5.98, 7.5, 5.52], [1.2, 3.41, 2.86], [5.44, 4.22, 4.11], [7.05, 10.43, 3.41], [3.03, 7.3, 5.07], [10.59, 10.54, 10.14], [1.81, 6.58, 7.56], [7.21, 3.54, 9.25], [9.44, 7.41, 1.76]], "Zr": [[7.13, 9.23, 1.38], [2.65, 8.11, 3.12], [10.3, 6.85, 3.64], [4.46, 9.21, 9.3], [1.28, 4.77, 8.43], [8.65, 0.91, 2.91], [6.18, 6.31, 3.92], [5.24, 0.69, 3.75], [7.54, 3.47, 4.86], [10.46, 8.85, 0.58], [10.67, 9.58, 5.74], [0.15, 1.81, 10.49], [3.83, 8.91, 6.12], [5.59, 3.64, 2.01], [9.1, 3.78, 8.34], [5.9, 0.77, 7.03], [5.4, 4.17, 8.83], [7.47, 9.15, 4.98], [7.69, 7.11, 9.5], [8.73, 10.44, 8.65], [4.19, 3.54, 5.79]]}}, "density": {"method": "The volume that VASP's r²SCAN+rVV10 gave after the learned potential's quench.", "known_error": "It was 4% from the measured density (root mean square) in 45 oxide glasses and dense films.", "g_per_cm3": 4.63}, "thermal_conductivity": {"method": "Calculated by the harmonic theory of Allen and Feldman, in r²SCAN+rVV10 without spin, by our plane-wave PAW DFT code. That relaxed the cell's atoms again at its volume, to 0.003 eV/Å, and found its force constants by perturbation theory, at 500 eV and Γ. They were interpolated to 4×4×4 wavevectors, with the long-ranged forces of the Born charges. A mode's diffusivity sums its couplings to the others by the heat flux, and we gave that sum's delta function a Gaussian's standard deviation of 1.2 meV, which is four spacings of the lower half of the modes. The modes have Bose–Einstein statistics, and the structure is frozen at every temperature. Anharmonicity, the long free paths of sound waves, any electrons' heat and a film's interfaces are left out.", "known_error": "It usually reads low, and it failed its check on films. For about 55 bulk oxide glasses at room temperature, it gave a median 0.8 of the measured value, and 0.65 to 1.1 for eight in ten. About a quarter of those were measured as diffusivities, which we multiplied by our own heat capacities. For 19 oxide and nitride films the median was 0.8 too, but that range was 0.5 to 1.6, and it predicted the changes between one laboratory's films no better than assuming none. In–Zn and In–Ga–Zn oxides read 0.45 to 0.75, and no oxide of Hf or Zr could be checked. Other temperatures are nearly unchecked, and the cold values can be much lower still, as Si₃N₄'s was at 100 K.", "at_300_k_w_per_m_k": 1.08, "along_x_y_and_z_at_300_k_w_per_m_k": [1.04, 1.08, 1.12], "by_temperature_w_per_m_k": {"100 K": 0.465, "150 K": 0.696, "200 K": 0.868, "250 K": 0.992, "300 K": 1.08, "400 K": 1.19, "500 K": 1.25, "600 K": 1.29}}, "dielectric_response": {"method": "Perturbation theory in r²SCAN+rVV10 by our DFT code, on a shifted 2×2×2 mesh, with the ions' part from the harmonic modes at Γ. One soft mode can dominate that part in a cell.", "known_error": "These weren't themselves checked against measurements. In 356 oxide cells both constants were a median 2% above those of a method in VASP, whose static constant erred by about 25% against measured oxides. That one was 1.6 to 1.8 times too high for five of nine films with much La or Zr, and only 0.4 to 0.6 of the four highest measured constants, those of Nb₂O₅, SrTa₂O₆, LaLuO₃ and a bismuth borate.", "electronic_dielectric_constant": 3.99, "static_dielectric_constant": 19.3, "mean_born_charges_e": {"Al": 2.94, "O": -2.31, "Zr": 5.03}}, "run_times": ["r²SCAN+rVV10 relaxation, perturbation theory with a field and Allen–Feldman sums in our DFT code (103 atoms): 457 s on 16 vCPUs (AMD EPYC)."]}